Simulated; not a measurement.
{"formula": "Rb4CuHg3F12", "space_group": "I4/mmm", "property": "relaxed structure and formation energy", "method": {"name": "r²SCAN", "program": "dft", "known_error": "On oxides and halides in our tests, it missed measured formation enthalpies by 0.07 eV per atom and volumes by 1% on average. Its competing phases and elements may have used any of our builds. Put on one zero, their energies agreed within 0.13 meV per atom in nine of ten, but about one magnetic run in fifty ended in another state."}, "notes": ["A learned potential took the relaxation's first steps, and DFT finished it. No distortion of lower symmetry was looked for, except any that an order of spins or orbitals brings, so the crystal may be unstable against one.", "The values with spin–orbit coupling rest on a further run, with no atom moved and the spins started along c. All the others leave it out.", "The hull is built from a list of measured and predicted phases of these elements, in the same method. Most of those were relaxed by a learned potential and then loosely by DFT, which in a few left the potential's cell as it was.", "In our tests the cohesive energies of 22 transition metals missed by 0.4 eV per atom on average, and a compound carries its elements' errors in proportion.", "A label such as Hg1 counts that element's sites, in the structure's order.", "The formation energy is relative to bcc Rb, fcc Cu, solid Hg and F₂ molecules.", "Our list of phases has no other structure of this formula, so none was compared.", "r²SCAN can choose the wrong magnetic order, or give one to a crystal that really has none."], "caution": "Some of these results are doubtful; see the notes after them.", "structure": {"cell": {"a": 8.842, "c": 9.049}, "sites": [["Rb", "8f", 0.25, 0.25, 0.25], ["Cu", "2a", 0, 0, 0], ["Hg", "2b", 0, 0, 0.5], ["Hg", "4c", 0, 0.5, 0], ["F", "4d", 0, 0.5, 0.25], ["F", "4e", 0, 0, 0.2593], ["F", "8i", 0.2186, 0, 0], ["F", "8j", 0.2412, 0.5, 0]], "relaxed_in": "r²SCAN", "before_relaxation": {"source": "a calculated one from the Alexandria database", "space_group": "Im-3m", "cell": {"a": 9.013}, "sites": [["Rb", "8c", 0.25, 0.25, 0.25], ["Cu", "2a", 0, 0, 0], ["Hg", "6b", 0, 0.5, 0.5], ["F", "12d", 0.25, 0, 0.5], ["F", "12e", 0.2317, 0, 0]]}}, "values": {"formation_energy_eV_per_atom": -2.207, "energy_above_hull_meV_per_atom": 18, "cohesive_energy_eV_per_atom": 3.15, "band_gap_eV": 1.14, "density_g_per_cm3": 5.8, "volume_Å3_per_atom": 17.69, "magnetic_order": "antiferromagnetic", "kind_of_order_is_decided_in_this_method": false, "net_moment_μB_per_formula_unit": 0.0, "formation_energy_with_spin_orbit_eV_per_atom": -2.2, "band_gap_with_spin_orbit_eV": 1.12, "dimensions_of_bonding": 3, "is_polar": false, "nearest_neighbours_Å": {"Cu–F": 1.93, "Hg–F": 2.13, "Rb–F": 3.13}, "neighbours": {"Rb": "12 F (4 at 3.13, 4 at 3.16 and 4 at 3.18 Å) [RbF₁₂ cuboctahedron]", "Cu": "6 F (4 at 1.93 and 2 at 2.35 Å) [CuF₆ octahedron, uneven bonds]", "Hg1": "6 F (2 at 2.18 and 4 at 2.29 Å) [HgF₆ octahedron]", "Hg2": "6 F (2 at 2.13, 2 at 2.26 and 2 at 2.49 Å) [HgF₆ octahedron, uneven bonds]", "F1 and F4": "2 Hg at 2.13 to 2.29 Å (180° apart) and 4 Rb at 3.13 to 3.16 Å", "F2": "1 Hg at 2.18 Å, 1 Cu at 2.35 Å (Hg–F–Cu 180°) and 4 Rb at 3.13 Å", "F3": "1 Cu at 1.93 Å, 1 Hg at 2.49 Å (Cu–F–Hg 180°) and 4 Rb at 3.18 Å"}, "shortest_distances_of_other_pairs_Å": {"Rb–Cu": 3.86, "Rb–Hg": 3.86}, "lowest_mixture_of_other_formulas": [{"formula": "RbHgF3", "space_group": "Pnma", "share_of_atoms": 0.75, "formation_energy_eV_per_atom": -2.174, "structure_is_by_analogy": true}, {"formula": "RbCuF3", "space_group": "I4/mcm", "share_of_atoms": 0.25, "formation_energy_eV_per_atom": -2.38, "structure_is_from": "the Materials Project"}], "energy_above_that_mixture_meV_per_atom": 18}, "notes_on_the_results": {"notes": ["The crystal's relaxation began in space group Im-3m with 20 atoms in the primitive cell, and didn't keep that symmetry.", "Through its 6 F, Cu shares corners with 6 Hg. Through its 6 F, each Hg shares corners with 2 Cu and 4 Hg (Hg–F–Hg 180°). That count leaves out Rb.", "The RbHgF₃ in the mixture lies 11 meV per atom below a measured form, which is in space group Pm-3m (COD 1527534).", "The magnetic order is undecided, since the lowest states are too close to rank with confidence.", "Whether the band gap is direct is left open, since the calculated cell, of 40 atoms, is nearly 8 copies of a smaller one, whose bands it folds together.", "Without a U, the gap in r²SCAN of a compound with moments on an open d shell can be several times too narrow."]}, "run_times": {"relaxation_and_ground_state": ["The learned potential PET-MAD, first guess at the structure, which DFT may not use (20 atoms): 12 s on 4 vCPUs (AMD EPYC).", "r²SCAN single point, 2 runs (20 atoms, spin-polarised): 30 s (3×3×3 k-mesh) and 41 s (4×4×4 k-mesh, light settings) on 4 vCPUs (Intel Xeon).", "r²SCAN single point, 2 runs (spin-polarised): 14 s (40 atoms, 32 k-points, light settings) and 19 s (20 atoms, 7×7×7 k-mesh) on 16 vCPUs (Intel Xeon).", "r²SCAN relaxation (20 atoms, 5×5×5 k-mesh, spin-polarised, 4 steps): 27 s on 16 vCPUs (AMD EPYC).", "r²SCAN single point, 6 runs (20 atoms, light settings): from 18 s (4×4×4 k-mesh) to 30 s (32 k-points, spin-polarised) on 4 vCPUs, summing to 2.5 min.", "r²SCAN single point, 5 runs (spin-polarised): from 14 s (20 atoms, 5×5×5 k-mesh) to 47 s (40 atoms, 63 k-points) on 16 vCPUs (Intel Xeon), summing to 2.7 min.", "r²SCAN relaxation, 2 runs (spin-polarised): 23 s (20 atoms, 4×4×4 k-mesh, 8 steps) and 54 s (40 atoms, 32 k-points, 9 steps) on 16 vCPUs (Intel Xeon).", "r²SCAN single point with band energies, 3 runs (40 atoms, spin-polarised): from 45 s (16 k-points, bands at 12 k-points) to 81 s (63 k-points, bands at 41 k-points) on 16 vCPUs (Intel Xeon), summing to 3.3 min.", "r²SCAN+SOC single point with band energies (40 atoms, 16 k-points, bands at 12 k-points): 3.2 min on 16 vCPUs (Intel Xeon).", "Together these used 3.3 vCPU-hours."]}}